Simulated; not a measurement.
{"formula": "BaF2", "space_group": "Fm-3m", "property": "the optical frequencies, with the atoms that move in each", "method": {"name": "lattice dynamics at Γ, starting from the crystal as relaxed in SCAN", "program": "VASP 6.6.1", "run_in": "SCAN", "as_run": ["VASP calculated the vibrations at Γ from displacements in SCAN, for the relaxed crystal."], "in_general": "The harmonic frequencies at the zone centre of the primitive cell are calculated in the ground state's own method and magnetic order, for a metal or an insulator. They leave out the longitudinal shift, anharmonicity and the rest of the zone, so they can't show that a crystal is stable. Against 15 or more crystals' measurements, r²SCAN's and HSE06's highest frequency was typically 2 or 3% off, more if soft. Our DFT code gives the force constants, or VASP the forces on displaced atoms, from which our own scripts take them. The scripts impose the crystal's symmetry and the acoustic sum rule, and find the modes."}, "notes": ["VASP calculated the vibrations at Γ from displacements in SCAN, for the relaxed crystal."], "structure": {"cell": {"a": 6.179}, "sites": [["Ba", "4a", 0, 0, 0], ["F", "8c", 0.25, 0.25, 0.25]], "relaxed_in": "SCAN", "starting_structure": "a measured one from the Crystallography Open Database"}, "values": {"lowest_optical_vibration_at_Γ_in_cm⁻¹": 189, "highest_vibration_at_Γ_without_the_longitudinal_shift_in_cm⁻¹": 248}, "notes_on_the_results": {"notes": ["Optical vibrations at Γ in cm⁻¹, each with the element that has the largest share of its kinetic energy: 189 (×3, 78% F), 248 (×3, 100% F). In a polar crystal these are the transverse frequencies.", "Each element's frequency in cm⁻¹, if one of its atoms moved in every primitive cell, all in step, with the other atoms held, as a root mean square over sites and directions: Ba 88 and F 211. The root mean square of all the frequencies at Γ, with the three acoustic ones as zero, is 180 cm⁻¹."]}, "run_times": {"this_calculation": ["VASP, SCAN forces in one displaced cell for Γ phonons, 2 runs (3 atoms, 6×6×6 k-mesh): 24 to 34 s each on 16 vCPUs (Intel Xeon)."]}}